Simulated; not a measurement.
{"formula": "UMn2Si2", "space_group": "I4/mmm", "property": "relaxed structure and formation energy", "method": {"name": "r²SCAN", "program": "dft", "known_error": "On compounds of Pa to Cm in our tests, with or without rVV10, it missed over 50 measured formation enthalpies by 0.07 to 0.08 eV per atom and 147 volumes by 2.2% on average."}, "notes": ["A learned potential took the relaxation's first steps, and DFT finished it. No distortion of lower symmetry was looked for, except any that an order of spins or orbitals brings, so the crystal may be unstable against one.", "The values with spin–orbit coupling rest on a further run, with no atom moved and the spins started along c. All the others leave it out. With Pa to Cm we haven't tested the coupling's effect on the formation energy, which can differ much between functionals.", "The hull is built from a list of measured and predicted phases of these elements, in the same method. Most of those were relaxed by a learned potential and then loosely by DFT, which in a few left the potential's cell as it was.", "In our tests the cohesive energies of 22 transition metals missed by 0.4 eV per atom on average, and a compound carries its elements' errors in proportion.", "In our tests the cohesive energies of Th to Cm missed by up to 1 eV per atom.", "The states at the Fermi level are averaged over about 0.1 eV.", "Our list of phases has no other structure of this formula, so none was compared.", "A partly filled 5f shell has several states in r²SCAN, and a calculation can end in one that is up to 0.1 eV per atom above the lowest, with another gap and another ranking of the magnetic orders. In our tests, r²SCAN's volumes for metals with moments on uranium ran from 4% too small to 7% too large.", "The moments on uranium are the spins alone, without the orbital moment, which opposes the spin and is usually as large or larger. The real moments on uranium, and their order, may be quite different, and in many such metals they vanish.", "Uranium has no stable isotope, so this crystal is radioactive.", "DFT can miss strong correlation in the 5f bands of uranium, so the real states at the Fermi level may be quite different.", "r²SCAN can give a metal moments that are too large, or that the real one lacks, and can choose the wrong order.", "r²SCAN's large moments on Mn made several metals' volumes over 5% too large in our tests."], "caution": "Some of these results are doubtful; see the notes after them.", "structure": {"cell": {"a": 4.004, "c": 10.366}, "sites": [["U", "2a", 0, 0, 0], ["Mn", "4d", 0, 0.5, 0.25], ["Si", "4e", 0, 0, 0.3858]], "relaxed_in": "r²SCAN", "before_relaxation": {"source": "a measured one from the Crystallography Open Database", "space_group": "I4/mmm", "cell": {"a": 3.91, "c": 10.3}, "sites": [["U", "2a", 0, 0, 0], ["Mn", "4d", 0, 0.5, 0.25], ["Si", "4e", 0, 0, 0.38]]}}, "values": {"formation_energy_eV_per_atom": -0.475, "energy_above_hull_meV_per_atom": 0, "cohesive_energy_eV_per_atom": 4.73, "band_gap_eV": 0.0, "states_at_fermi_level_per_eV_per_atom": 0.38, "unenhanced_sommerfeld_coefficient_mJ_per_K2_per_mol_of_atoms": 0.9, "density_g_per_cm3": 8.07, "volume_Å3_per_atom": 16.62, "magnetic_order": "antiferromagnetic", "kind_of_order_is_decided_in_this_method": true, "net_moment_μB_per_formula_unit": 0.0, "formation_energy_with_spin_orbit_eV_per_atom": -0.483, "band_gap_with_spin_orbit_eV": 0.0, "states_at_fermi_level_with_spin_orbit_per_eV_per_atom": 0.51, "dimensions_of_bonding": 3, "is_polar": false, "nearest_neighbours_Å": {"Si–Si": 2.37, "Mn–Si": 2.45, "U–Si": 3.07}, "neighbours": {"U": "8 Si at 3.07 Å and 8 Mn at 3.27 Å", "Mn": "4 Si at 2.45 Å, 4 Mn at 2.83 Å and 4 U at 3.27 Å", "Si": "1 Si at 2.37 Å, 4 Mn at 2.45 Å and 4 U at 3.07 Å"}, "lowest_mixture_of_other_formulas": [{"formula": "Mn5Si3", "space_group": "P6_3/mcm", "share_of_atoms": 0.4, "formation_energy_eV_per_atom": -0.378, "structure_is_from": "the Materials Project"}, {"formula": "U2MnSi3", "space_group": "P6/mmm", "share_of_atoms": 0.3, "formation_energy_eV_per_atom": -0.457, "structure_is_from": "our own calculations"}, {"formula": "UMnSi", "space_group": "Pnma", "share_of_atoms": 0.3, "formation_energy_eV_per_atom": -0.379, "structure_is_by_analogy": true}], "energy_above_that_mixture_meV_per_atom": -73}, "measured": ["Measured at an unlisted temperature: a = 3.910 Å and c = 10.300 Å (Bara et al., Journal of the Less-Common Metals 175, 259, 1991; COD 1537731). The relaxed volume is 5.5% larger. In the measured cell, the relaxed fractional coordinates put every atom within 0.06 Å of its measured place. One Si atom's nearest Si in the measured crystal lies at 2.47 Å, and in the relaxed one those two lie 2.37 Å apart. Either the calculation or the measurement may be at fault, since published coordinates are often much less sure than the cell.", "The measured Curie temperature of its Mn atoms is 377 K (quoted by dos Reis et al., Nature Communications, 2017).", "Measured: volume 15.75 Å³/atom (diffraction)."], "notes_on_the_results": {"notes": ["Its volume ends 6% larger than in the measured structure from which it began, which is beyond the usual error.", "The formation energy is relative to α-U, antiferromagnetic δ-Mn (lower in r²SCAN than its usual form) and diamond Si.", "The relaxed crystal is itself among the listed phases, one from the Materials Project, and the Materials Project or the COD lists a sample in its space group.", "In its magnetic order, a distortion strains the crystal by up to 1.3% and shifts atoms by up to 0.03 Å, which is averaged out in the structure that is given."]}, "run_times": {"relaxation_and_ground_state": ["r²SCAN single point, 22 runs: from 10 s (5 atoms, 576 k-points, light settings) to 2.8 min (10 atoms, 256 k-points, spin-polarised, light settings) on 4 vCPUs, summing to 19 min.", "r²SCAN single point, 9 runs (10 atoms, spin-polarised): from 16 s (288 k-points, light settings) to 76 s (648 k-points) on 16 vCPUs (AMD EPYC), summing to 5.5 min.", "r²SCAN relaxation, 3 runs (5 atoms, 512 k-points, spin-polarised): from 75 s (6 steps) to 1.7 min (7 steps) on 4 vCPUs (AMD EPYC), summing to 4.4 min.", "r²SCAN relaxation, 4 runs (spin-polarised): from 54 s to 3.8 min (both of those: 10 atoms, 256 k-points, 6 steps) on 16 vCPUs (AMD EPYC), summing to 9.9 min.", "r²SCAN single point with band energies (10 atoms, 648 k-points, bands at 432 k-points, spin-polarised): 1.8 min on 16 vCPUs (AMD EPYC).", "r²SCAN single point with density of states (10 atoms, 144 k-points, 1,152-point k-mesh for the density of states, spin-polarised): 28 s on 16 vCPUs (AMD EPYC).", "r²SCAN+SOC single point with density of states (10 atoms, 144 k-points, 1,152-point k-mesh for the density of states): 4.7 min on 16 vCPUs (AMD EPYC).", "Together these used 7.5 vCPU-hours."]}}